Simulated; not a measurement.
{"formula": "Ti4IrPd", "space_group": "P4/mmm", "property": "electric field gradients and quadrupole couplings", "method": {"name": "r²SCAN", "program": "our DFT code", "known_error": "These runs use's own PAW data, which differ from the ground state's."}, "notes": ["The gradients are for atoms at rest. Vzz is the tensor's principal value of largest size. A coupling is the size of eQVzz/h, for the isotope's tabulated quadrupole moment Q (Stone, IAEA, INDC(NDS)-0833, 2021). A site's number counts its element's sites in the structure's order.", "Spin–orbit coupling is left out, which can move the gradients at and beside Ir. In our tests it moved some heavy elements' by next to nothing, and Bi's in Bi₂Se₃ by over half."], "caution": "Some of these results are doubtful; see the notes after them.", "values": {"sites": {"Ti1": {"Vzz_1e21_V_per_m2": 1.97, "asymmetry": 0.0, "isotope": "49Ti", "quadrupole_coupling_size_MHz": 11.7, "highest_NQR_line_MHz": 2.52}, "Ti2": {"Vzz_1e21_V_per_m2": 1.22, "asymmetry": 0.0, "isotope": "49Ti", "quadrupole_coupling_size_MHz": 7.28, "highest_NQR_line_MHz": 1.56}, "Ir": {"Vzz_1e21_V_per_m2": -12.4, "asymmetry": 0.0, "Vzz_axis": "along c", "isotope": "191Ir", "quadrupole_coupling_size_MHz": 244, "highest_NQR_line_MHz": 122}, "Pd": {"Vzz_1e21_V_per_m2": -5.91, "asymmetry": 0.0, "isotope": "105Pd", "quadrupole_coupling_size_MHz": 94.4, "highest_NQR_line_MHz": 28.3}}}, "structure": {"cell": {"a": 3.06, "c": 9.987}, "sites": [["Ti", "2g", 0, 0, 0.3328], ["Ti", "2h", 0.5, 0.5, 0.1596], ["Ir", "1a", 0, 0, 0], ["Pd", "1d", 0.5, 0.5, 0.5]], "relaxed_in": "r²SCAN", "starting_structure": "a calculated one from the Open Quantum Materials Database"}, "ground_state": {"method": "r²SCAN", "program": "our DFT code", "energy_above_hull_meV_per_atom": 6, "magnetic_order": "none"}, "notes_on_the_results": {"notes": ["By Löwdin's projections in our DFT code, Ir's d orbitals hold 8.00 electrons, and dxy + dx²−y² − (dxz + dyz)/2 − dz² is +0.05, with z along the axis of Vzz. These counts move charge from anions to cations, so they compare only between sites with like neighbours, and to about 0.03 electron. A positive imbalance makes Vzz more positive, but uneven p orbitals, which aren't counted, often outweigh it.", "The gradient at Pd is what is left of large parts that cancel. In our repeats of gradients over 0.3 × 10²¹ V/m² that passed our other checks, our DFT code's and VASP's sizes differed by over a quarter at 3 of 36 sites of Pd.", "The gradient at Ir is less sure than the known error says.", "At Ti1, Ti2 and Pd, a coarser mesh of k-points may change the gradient by up to a quarter, or by 0.04 × 10²¹ V/m² where it is small."]}, "run_times": {"this_property": ["Our DFT code, r²SCAN single point with electric field gradients (6 atoms, 4,332 k-points): 41 s on 4 vCPUs (Intel Xeon).", "Our DFT code, r²SCAN single point with electric field gradients on a coarser k-mesh as a check (6 atoms, 1,936 k-points): 32 s on 4 vCPUs (Intel Xeon).", "Our DFT code, r²SCAN single point (6 atoms, 972 k-points): 18 s on 4 vCPUs (AMD EPYC).", "Together these used 6.1 vCPU-minutes."]}}